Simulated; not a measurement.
{"formula": "MgHg2Te3", "space_group": "Cc", "property": "surface energy and band edges", "of": {"face": "(1 1 0)", "terminations": ["Te, with Hg at 0.25 Å and Te at 1.11 Å beneath it as cut", "Hg, with Te at 0.31 Å and Hg at 1.11 Å beneath it as cut"]}, "method": {"name": "r²SCAN+rVV10 on a slab, with HSE06 for the band edges that are marked so", "program": "dft", "known_error": "We haven't tested such a face's values against measurement."}, "notes": ["The surface stress is rough: in our test on one face of a metal, it went from 0.8 to 1.9 N/m with the mesh and the thickness.", "The cut breaks 8.0 Hg–Te (2.82 to 2.83 Å) bonds per nm², for the two new faces together.", "The slab's two sides differ, so its energy and stress are their means, and any pair of numbers is in the order of the terminations.", "The slab is bare and stoichiometric. A learned potential (PET-OMat) chose its cut and starting positions, from which r²SCAN+rVV10 relaxed it, with its middle held. A reconstruction may have been missed.", "The remaining notes are on the crystal's structure and ground state.", "The ground state's two gaps alone don't show whether spin–orbit coupling has inverted the bands.", "Without spin–orbit coupling, a narrow gap in r²SCAN+rVV10 of a compound of Sb, Te, Hg or Tl can be too wide as well as too narrow.", "With spin–orbit coupling a gap in r²SCAN+rVV10 is usually too narrow, unless the bands are inverted, so it needn't be nearer the real one than the gap without."], "caution": "Some of these results are doubtful; see the notes after them.", "structure": {"cell": {"a": 7.952, "b": 13.764, "c": 7.976, "beta": 109.63}, "sites": [["Mg", "4a", 0, 0.0832, 0], ["Hg", "4a", 0.0017, 0.4171, 1.0021], ["Hg", "4a", 0.0029, 0.2491, 0.504], ["Te", "4a", 0.3723, 0.0841, 0.1258], ["Te", "4a", 0.3799, 0.252, 0.6274], ["Te", "4a", 0.3798, 0.4196, 0.1303]], "relaxed_in": "r²SCAN+rVV10", "starting_structure": "a calculated one from the Open Quantum Materials Database", "slab": {"atoms": 36, "thickness_A": 19.7, "surface_cell": {"a": 7.95, "b": 7.98, "gamma": 99.7}}}, "values": {"mean_surface_energy_J_per_m2": 0.4, "ionisation_energy_eV": null, "electron_affinity_eV": null, "mean_tensile_surface_stress_averaged_over_directions_N_per_m": 0.0, "outer_atoms_move_out_from_slab_middle_A": [{"Te": -0.01}, {"Hg": -1.17}]}, "ground_state": {"method": "r²SCAN+rVV10", "program": "dft", "energy_above_hull_meV_per_atom": 13, "magnetic_order": "none"}, "notes_on_the_results": {"notes": ["Once relaxed, the slab seems to have an electric field inside, which tilts its levels from one face to the other. So its levels are unreliable, and aren't given as values.", "Relaxing moves Hg atoms by up to 1.3 Å, so the values are of a face that has rearranged, and may no longer end as it was cut.", "The slab has next to no gap, because its faces have states of their own or charge passes between them. Moments or a larger reconstruction could open a gap and lower the energy.", "The values leave out spin–orbit coupling, which takes the crystal's gap from 0.67 to 0.43 eV, and can move both band edges. If it inverts the bands, the real face may have states that cross the gap.", "Another cut of this face, which the learned potential puts about as low or lower, wasn't calculated to the end or failed a check."]}, "run_times": {"this_property": ["The learned potential PET-OMat, first guess at the structure, which DFT may not use (12 atoms): 6 s on 4 vCPUs (Intel Xeon).", "The learned potential PET-OMat, screening and relaxations of candidate slabs, 3 runs (at most 128 atoms): from 54 s (1 face) to 6.2 min (15 faces) on 16 vCPUs, summing to 8.3 min.", "r²SCAN+rVV10 single point, 20 runs: from 22 s (24 atoms, 9 k-points, cell with vacuum) to 8.8 min (96 atoms, 21 k-points, cell with vacuum) on 16 vCPUs (AMD EPYC), summing to 39 min.", "r²SCAN+rVV10 single point, 4 runs: from 28 s (12 atoms, 80 k-points) to 1.8 min (24 atoms, 16 k-points, cell with vacuum) on 4 vCPUs, summing to 3.9 min.", "r²SCAN+rVV10 single point (24 atoms, 16 k-points, cell with vacuum): 4 s on one H100 GPU.", "r²SCAN+rVV10 relaxation in a fixed cell, 8 runs (cell with vacuum): from 25 s (24 atoms, 9 k-points, 4 steps) to 3.7 min (96 atoms, 3 k-points, 6 steps) on 16 vCPUs (AMD EPYC), summing to 13 min.", "r²SCAN+rVV10 relaxation in a fixed cell (24 atoms, 9 k-points, cell with vacuum, 6 steps): 2.8 min on 4 vCPUs (Intel Xeon Platinum 8488C).", "r²SCAN+rVV10 single point with band energies, 4 runs (cell with vacuum): from 89 s (36 atoms, 16 k-points, bands at 20 k-points) to 7.0 min (96 atoms, 8 k-points, bands at 11 k-points) on 16 vCPUs (AMD EPYC), summing to 14 min.", "r²SCAN+rVV10 single point with band energies, 2 runs (12 atoms, bands at 1 k-point): 29 s (36 k-points) and 44 s (60 k-points) on 4 vCPUs (AMD EPYC).", "HSE06 single point with band energies (12 atoms, 36 k-points, bands at 1 k-point): 2.7 min on 32 vCPUs (Intel Xeon).", "HSE06 single point, 3 runs (24 atoms, 9 k-points, cell with vacuum): 16 to 21 min each on 16 vCPUs (AMD EPYC), summing to 58 min.", "HSE06 single point (60 atoms, 3 k-points, cell with vacuum): 94 min on 32 vCPUs (Intel Xeon).", "Together these used 87 vCPU-hours and 4 s of an H100.", "These runs were for 6 cuts of its faces together."]}}